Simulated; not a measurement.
{"material": "W on Ga₂AsSb(001)", "family": "semiconductors under one contact", "design": {"semiconductor": "Ga2AsSb", "face": "(001)", "contact": "W"}, "name": "W on Ga₂AsSb(001)", "semiconductor": "Ga2AsSb", "semiconductor_face": "(001)", "contact": "W", "contact_structure": "bcc", "contact_space_group": "Im-3m", "spin": "none, so any magnetic order is left out", "terminating_element": null, "segregated_element": null, "method": "Periodic cells of alternating semiconductor and contact, each with two interfaces and its own orientation of the contact, which takes the strain. The learned potential PET-MAD chose each cell's endings and arrangement. Our DFT code then relaxed all but the semiconductor's middle in r²SCAN (PAW, 480 eV). A barrier joins r²SCAN's Fermi level to the bulk's HSE06 band edges through the electrostatic potential in that middle, with spin–orbit coupling in the valence edge. It and the interface energy are means of the cell's two interfaces. The interface energy is against the bulk semiconductor and the strained contact, whose strain energy is the learned potential's, at the chemical potentials given, which are in the middle of any range that is left free, and against the pure element for any added atoms. That with no reservoir has each cell at the potentials that favour it least, of those that the two crystals allow with the difference between the two mixed elements held as given. A relaxation has settled once its forces are under 0.12 eV/Å and the next step promises under 0.03 eV, or once they are under 0.35 eV/Å and two steps have gained under 0.03 eV.", "check_against_measurements": {"summary": "The calculated electron barriers were compared with 84 published values, for cleanly laid metals and a few silicides on 16 semiconductors, and their difference between two semiconductors under one contact was 0.42 eV off (root mean square), or 0.38 eV without two partly finished cases. Diamond, SiC, GaN and ZnO were then set aside, as their barriers had been 0.6 to 1.2 eV off in separate checks of changing the contact, and on the other eleven it was 0.30 eV off, against 0.58 eV for predicting none, with barriers that were 0.16 eV too low on average, and nearly 0.4 eV on ZnS, ZnTe and CdTe. The difference between two contacts on one III–V crystal was worse than predicting none, and so was that between two nitrides or other such compounds on Si or Ge. On Ge, counting a later comparison, six of the seven contacts that were calculated under 0.35 eV measure 0.49 to 0.60. The ordered alloys, InAs, GaSb, AlSb, AlP, BP, BAs, BeTe, CdSe, the polar faces of CdS, compound contacts on any of these but Si and Ge, hole barriers, interface energies and the effect of changing the face are unchecked.", "properties": {"electron barrier": {"bar": "missed, with an error in a change of 0.42 eV, against a bar of 0.40 and 1.50 for predicting no change, once two partly finished cases are counted", "least_change_taken_as_resolved": "0.45 eV"}}, "failed": {"a barrier's change between two contacts on one III–V crystal": "an error in a change of 0.22 eV, against a bar of 0.40 and 0.17 for predicting no change", "a barrier's change between two nitrides or other such compounds on Si or Ge": "an error in a change of 0.36 eV, against a bar of 0.40 and 0.26 for predicting no change"}}, "notes": ["arsenic's chemical potential is against its layers as r²SCAN relaxed them, which lie much further apart than in grey arsenic", "every interface is clean and at 0 K; the search lets the outer 3 to 4 Å of each crystal mix, which for a reactive metal can take up most or all of the contact, as that may be only 11 Å thick", "the search is short and can miss the lowest arrangement, and the barriers have no image lowering or band bending", "the k-mesh is shifted to leave out the zone's centre, so states at a band's very edge aren't sampled; a negative barrier means that the Fermi level lies in the band, and its size is rough", "VASP supplied the band edges' small steps from the k-mesh to the true extrema, and the spin–orbit shift", "the two mixed elements' chemical potentials differ as the energies of formation of GaAs and GaSb do, or as nearly as the contact allows", "Ga₂AsSb is an ordered crystal, which stands for the alloy with equal parts", "a parent compound's calculated gap is 0.2 to 0.4 eV too narrow, so this crystal's is probably narrower than the real alloy's"], "caution": "Some of these results are doubtful; see the notes after them.", "electron_barrier_eV": 0.17, "hole_barrier_eV": 0.24, "hse06_band_gap_eV": 0.41, "interface_energy_J_per_m2": 1.84, "interface_energy_with_no_reservoir_J_per_m2": 1.87, "values_are": "means over the cells", "cells_without_a_result": 0, "barrier_standard_error_eV": 0.1, "barrier_standard_error_is": "from the difference between a cell's two interfaces", "chemical_potentials_against_the_elements_eV": {"Ga": -0.2, "As": -0.63, "Sb": -0.2, "W": 0.0}, "cells": [{"contact_face": "(100)", "contact_strains_percent": [-1.8, -1.8], "area_angstrom2": 87.2, "formula": "As18Ga39Sb22W72", "electron_barrier_eV": 0.25, "hole_barrier_eV": 0.16, "interface_energy_J_per_m2": 1.93, "depth_of_the_deepest_atom_whose_bonding_differs_from_the_bulks_angstrom": 4.5, "k_mesh": [4, 4, 1], "largest_force_eV_per_angstrom": 0.085, "relaxation_settled": true, "thickest_mixed_layer_angstrom": 0.0, "contact_atoms": 72, "contact_atoms_over_3.6_angstrom_from_the_semiconductors": 36, "structure_from_the_learned_potential": {"lattice_angstrom": [[4.176, 8.351, 0.0], [-8.351, 4.176, 0.0], [1.411, 0.294, 35.929]], "species": ["W", "W", "W", "W", "W", "W", "W", "W", "W", "W", "W", "W", "W", "W", "W", "W", "W", "W", "W", "W", "W", "W", "W", "W", "W", "W", "W", "Ga", "Ga", "Ga", "Ga", "Sb", "Sb", "Sb", "Sb", "Sb", "Ga", "Ga", "Ga", "Ga", "Ga", "As", "As", "As", "As", "As", "Ga", "Ga", "Ga", "Ga", "Ga", "Sb", "Sb", "Sb", "Sb", "Sb", "Ga", "Ga", "Ga", "Ga", "Ga", "As", "As", "As", "As", "As", "Ga", "Ga", "Ga", "Ga", "Ga", "Sb", "Sb", "Sb", "Sb", "Sb", "Ga", "Ga", "Ga", "Ga", "Ga", "As", "As", "As", "As", "As", "Ga", "Ga", "Ga", "Ga", "Ga", "Ga", "Sb", "Sb", "Sb", "Sb", "Sb", "Sb", "Sb", "Ga", "Ga", "Ga", "As", "As", "As", "Ga", "W", "W", "W", "W", "W", "W", "W", "W", "W", "W", "W", "W", "W", "W", "W", "W", "W", "W", "W", "W", "W", "W", "W", "W", "W", "W", "W", "W", "W", "W", "W", "W", "W", "W", "W", "W", "W", "W", "W", "W", "W", "W", "W", "W", "W"], "cartesian_positions_angstrom": [[-1.901, 3.736, -15.936], [-0.507, 6.521, -15.936], [0.886, 2.342, -15.931], [3.67, 7.91, -15.93], [-4.686, 5.127, -15.926], [0.882, 9.304, -15.927], [-1.899, 10.697, -15.916], [2.278, 5.128, -15.923], [-3.292, 7.914, -15.912], [-1.196, 1.652, -14.334], [1.575, 7.216, -14.321], [0.19, 4.424, -14.323], [-3.99, 3.048, -14.309], [-2.6, 5.829, -14.313], [-1.205, 8.618, -14.309], [-5.374, 7.218, -14.308], [-3.981, 9.991, -14.298], [-6.773, 4.43, -14.286], [-0.552, 6.518, -12.8], [3.648, 7.933, -12.79], [0.909, 9.35, -12.754], [-1.887, 3.73, -12.755], [0.856, 2.361, -12.749], [-4.686, 5.17, -12.769], [2.316, 5.09, -12.733], [-1.932, 10.66, -12.705], [-3.266, 7.909, -12.67], [1.539, 7.183, -11.37], [-6.79, 4.42, -11.159], [0.208, 4.495, -11.03], [-4.033, 3.08, -11.153], [-5.415, 7.188, -10.874], [-1.02, 8.59, -10.864], [-2.576, 5.722, -10.848], [-1.153, 1.679, -10.836], [-4.025, 10.115, -10.807], [4.198, 8.309, -8.785], [-3.984, 3.918, -8.736], [-4.308, 8.42, -8.54], [0.01, 4.913, -8.593], [-0.116, 7.465, -8.415], [-6.158, 4.217, -7.408], [1.991, 4.274, -7.218], [2.088, 8.319, -7.378], [-2.01, 4.167, -7.289], [-2.168, 8.309, -7.241], [-2.084, 10.482, -5.937], [-6.26, 6.276, -5.929], [2.107, 6.335, -5.874], [-2.071, 2.062, -5.941], [-2.125, 6.217, -5.878], [-4.176, 2.088, -4.326], [-4.176, 6.264, -4.326], [-4.176, 10.439, -4.326], [0.0, 2.088, -4.326], [0.0, 6.264, -4.326], [-4.176, 4.176, -2.748], [-4.176, 8.351, -2.748], [0.0, 0.0, -2.748], [0.0, 4.176, -2.748], [0.0, 8.351, -2.748], [-6.264, 4.176, -1.374], [2.088, 4.176, -1.374], [2.088, 8.351, -1.374], [-2.088, 4.176, -1.374], [-2.088, 8.351, -1.374], [-2.088, 10.439, 0.0], [-6.264, 6.264, 0.0], [2.088, 6.264, 0.0], [-2.088, 2.088, 0.0], [-2.088, 6.264, 0.0], [-4.176, 2.088, 1.579], [-4.176, 6.264, 1.579], [-4.176, 10.439, 1.579], [0.0, 2.088, 1.579], [0.0, 6.264, 1.579], [-4.176, 4.176, 3.158], [-4.176, 8.351, 3.158], [0.0, 0.0, 3.158], [0.0, 4.176, 3.158], [0.0, 8.351, 3.158], [-6.264, 4.176, 4.531], [2.088, 4.176, 4.531], [2.088, 8.351, 4.531], [-2.088, 4.176, 4.531], [-2.088, 8.351, 4.531], [0.058, -0.029, 8.261], [-2.143, 10.445, 5.935], [-6.298, 6.233, 5.949], [1.991, 6.268, 5.928], [-2.054, 2.101, 5.899], [-2.062, 6.21, 5.976], [-0.029, 2.452, 7.533], [-0.029, 7.256, 7.354], [-4.228, 2.601, 7.501], [-4.104, 5.54, 7.523], [-4.281, 10.032, 7.498], [-5.956, 6.852, 10.17], [0.848, 6.78, 10.174], [-3.346, 5.437, 10.364], [-4.565, 9.576, 10.517], [-4.61, 2.612, 10.332], [-7.383, 3.989, 10.566], [-0.527, 4.004, 10.655], [-1.904, 1.266, 10.568], [-1.914, 8.241, 10.582], [0.229, 1.909, 12.01], [1.593, 4.735, 11.996], [-1.202, 6.114, 12.008], [3.007, 7.518, 11.979], [-5.374, 4.712, 12.024], [-2.596, 3.338, 12.013], [0.224, 8.882, 12.006], [-3.956, 7.498, 12.073], [-2.541, 10.326, 12.049], [-0.488, 4.033, 13.59], [-6.054, 6.815, 13.592], [-1.877, 1.244, 13.587], [0.905, 6.81, 13.586], [-7.446, 4.027, 13.632], [-3.275, 5.425, 13.61], [-4.656, 9.596, 13.591], [-4.66, 2.635, 13.613], [-1.87, 8.2, 13.62], [0.208, 1.943, 15.198], [-1.181, 6.115, 15.202], [1.6, 4.725, 15.196], [2.991, 7.506, 15.197], [-2.573, 3.331, 15.203], [-5.357, 4.726, 15.216], [0.21, 8.896, 15.203], [-3.966, 7.51, 15.217], [-2.573, 10.289, 15.216], [-3.27, 5.42, 16.8], [-0.488, 4.028, 16.792], [-6.056, 6.814, 16.795], [-4.66, 2.635, 16.802], [-1.879, 1.245, 16.792], [-7.447, 4.029, 16.801], [-1.877, 8.204, 16.807], [0.906, 6.811, 16.792], [-4.664, 9.596, 16.797], [-5.359, 4.725, 18.421], [-2.577, 3.334, 18.415], [0.207, 1.941, 18.407], [-2.574, 10.293, 18.419], [0.21, 8.901, 18.415], [2.993, 7.509, 18.41], [-3.967, 7.508, 18.417], [-1.183, 6.117, 18.414], [1.601, 4.726, 18.41]]}, "structure_relaxed_in_r2scan": {"lattice_angstrom": [[4.176, 8.351, 0.0], [-8.351, 4.176, 0.0], [1.511, 0.275, 35.81]], "species": ["W", "W", "W", "W", "W", "W", "W", "W", "W", "W", "W", "W", "W", "W", "W", "W", "W", "W", "W", "W", "W", "W", "W", "W", "W", "W", "W", "Ga", "Ga", "Ga", "Ga", "Sb", "Sb", "Sb", "Sb", "Sb", "Ga", "Ga", "Ga", "Ga", "Ga", "As", "As", "As", "As", "As", "Ga", "Ga", "Ga", "Ga", "Ga", "Sb", "Sb", "Sb", "Sb", "Sb", "Ga", "Ga", "Ga", "Ga", "Ga", "As", "As", "As", "As", "As", "Ga", "Ga", "Ga", "Ga", "Ga", "Sb", "Sb", "Sb", "Sb", "Sb", "Ga", "Ga", "Ga", "Ga", "Ga", "As", "As", "As", "As", "As", "Ga", "Ga", "Ga", "Ga", "Ga", "Ga", "Sb", "Sb", "Sb", "Sb", "Sb", "Sb", "Sb", "Ga", "Ga", "Ga", "As", "As", "As", "Ga", "W", "W", "W", "W", "W", "W", "W", "W", "W", "W", "W", "W", "W", "W", "W", "W", "W", "W", "W", "W", "W", "W", "W", "W", "W", "W", "W", "W", "W", "W", "W", "W", "W", "W", "W", "W", "W", "W", "W", "W", "W", "W", "W", "W", "W"], "cartesian_positions_angstrom": [[-1.985, 3.756, -15.935], [-0.594, 6.538, -15.94], [0.799, 2.364, -15.931], [3.585, 7.93, -15.931], [-4.773, 5.146, -15.933], [0.796, 9.327, -15.932], [-1.985, 10.716, -15.919], [2.189, 5.143, -15.922], [-3.377, 7.934, -15.912], [-1.286, 1.668, -14.326], [1.49, 7.232, -14.312], [0.104, 4.452, -14.3], [-4.082, 3.066, -14.291], [-2.689, 5.849, -14.314], [-1.292, 8.63, -14.304], [-5.457, 7.234, -14.297], [-4.074, 10.013, -14.297], [-6.859, 4.447, -14.282], [-0.663, 6.536, -12.819], [3.552, 7.958, -12.788], [0.833, 9.369, -12.763], [-1.993, 3.747, -12.774], [0.762, 2.364, -12.783], [-4.746, 5.182, -12.782], [2.25, 5.09, -12.738], [-2.015, 10.66, -12.729], [-3.344, 7.944, -12.651], [1.432, 7.163, -11.4], [-6.834, 4.426, -11.184], [0.126, 4.492, -11.078], [-4.149, 3.112, -11.041], [-5.536, 7.156, -10.869], [-1.089, 8.65, -10.847], [-2.654, 5.711, -10.838], [-1.25, 1.757, -10.837], [-4.105, 10.133, -10.835], [4.439, 8.443, -8.872], [-4.043, 3.825, -8.642], [-4.284, 8.365, -8.586], [0.01, 4.864, -8.652], [-0.065, 7.457, -8.438], [-6.148, 4.182, -7.268], [2.016, 4.263, -7.231], [2.169, 8.325, -7.458], [-2.006, 4.157, -7.279], [-2.142, 8.29, -7.247], [-2.088, 10.43, -5.897], [-6.254, 6.289, -5.9], [2.113, 6.353, -5.905], [-2.063, 2.025, -5.96], [-2.128, 6.207, -5.876], [-4.176, 2.088, -4.326], [-4.176, 6.264, -4.326], [-4.176, 10.439, -4.326], [0.0, 2.088, -4.326], [0.0, 6.264, -4.326], [-4.176, 4.176, -2.748], [-4.176, 8.351, -2.748], [0.0, 0.0, -2.748], [0.0, 4.176, -2.748], [0.0, 8.351, -2.748], [-6.264, 4.176, -1.374], [2.088, 4.176, -1.374], [2.088, 8.351, -1.374], [-2.088, 4.176, -1.374], [-2.088, 8.351, -1.374], [-2.088, 10.439, 0.0], [-6.264, 6.264, 0.0], [2.088, 6.264, 0.0], [-2.088, 2.088, 0.0], [-2.088, 6.264, 0.0], [-4.176, 2.088, 1.579], [-4.176, 6.264, 1.579], [-4.176, 10.439, 1.579], [0.0, 2.088, 1.579], [0.0, 6.264, 1.579], [-4.176, 4.176, 3.158], [-4.176, 8.351, 3.158], [0.0, 0.0, 3.158], [0.0, 4.176, 3.158], [0.0, 8.351, 3.158], [-6.264, 4.176, 4.531], [2.088, 4.176, 4.531], [2.088, 8.351, 4.531], [-2.088, 4.176, 4.531], [-2.088, 8.351, 4.531], [0.014, 0.078, 8.211], [-2.121, 10.435, 5.954], [-6.262, 6.23, 5.922], [1.961, 6.27, 5.934], [-2.054, 2.108, 5.904], [-2.074, 6.197, 5.976], [0.014, 2.531, 7.477], [-0.057, 7.251, 7.353], [-4.213, 2.631, 7.529], [-4.11, 5.536, 7.549], [-4.314, 10.092, 7.56], [-5.938, 6.859, 10.05], [0.867, 6.804, 10.068], [-3.315, 5.461, 10.266], [-4.531, 9.542, 10.322], [-4.614, 2.584, 10.262], [-7.392, 3.985, 10.459], [-0.51, 4.031, 10.469], [-1.925, 1.288, 10.414], [-1.92, 8.233, 10.494], [0.247, 1.928, 11.896], [1.607, 4.75, 11.872], [-1.189, 6.128, 11.913], [3.011, 7.527, 11.881], [-5.358, 4.713, 11.899], [-2.58, 3.354, 11.911], [0.242, 8.876, 11.909], [-3.963, 7.495, 11.978], [-2.542, 10.326, 11.94], [-0.473, 4.038, 13.442], [-6.045, 6.82, 13.456], [-1.858, 1.253, 13.446], [0.922, 6.816, 13.456], [-7.435, 4.032, 13.483], [-3.259, 5.425, 13.476], [-4.645, 9.604, 13.463], [-4.643, 2.636, 13.478], [-1.865, 8.203, 13.486], [0.222, 1.948, 15.08], [-1.167, 6.116, 15.088], [1.616, 4.729, 15.079], [3.005, 7.512, 15.079], [-2.558, 3.334, 15.082], [-5.342, 4.728, 15.088], [0.223, 8.902, 15.085], [-3.954, 7.512, 15.101], [-2.558, 10.293, 15.093], [-3.258, 5.421, 16.679], [-0.473, 4.028, 16.674], [-6.046, 6.817, 16.676], [-4.645, 2.638, 16.685], [-1.862, 1.248, 16.673], [-7.435, 4.035, 16.679], [-1.864, 8.206, 16.692], [0.92, 6.814, 16.672], [-4.652, 9.601, 16.683], [-5.345, 4.725, 18.295], [-2.563, 3.336, 18.291], [0.223, 1.943, 18.287], [-2.561, 10.296, 18.298], [0.224, 8.904, 18.291], [3.007, 7.511, 18.287], [-3.953, 7.511, 18.295], [-1.168, 6.118, 18.289], [1.616, 4.727, 18.29]]}}, {"contact_face": "(110)", "contact_strains_percent": [4.2, -1.8], "area_angstrom2": 87.2, "formula": "As19Ga40Sb21W72", "electron_barrier_eV": 0.07, "hole_barrier_eV": 0.34, "interface_energy_J_per_m2": 1.82, "rough_electron_barriers_at_the_semiconductors_upper_and_lower_faces_from_the_field_in_its_middle_eV": [-0.28, 0.41], "k_mesh": [4, 4, 1], "largest_force_eV_per_angstrom": 0.041, "relaxation_settled": true, "thickest_mixed_layer_angstrom": 0.0, "contact_atoms": 72, "contact_atoms_over_3.6_angstrom_from_the_semiconductors": 48, "structure_from_the_learned_potential": {"lattice_angstrom": [[4.176, 8.351, 0.0], [-8.351, 4.176, 0.0], [-0.936, -2.156, 36.458]], "species": ["W", "W", "W", "W", "W", "W", "W", "W", "W", "W", "W", "W", "W", "W", "W", "W", "W", "W", "W", "W", "W", "W", "W", "W", "Ga", "Ga", "Sb", "Sb", "Sb", "Ga", "Sb", "Sb", "Sb", "Ga", "Ga", "Ga", "Ga", "Ga", "As", "As", "As", "As", "As", "Ga", "Ga", "Ga", "Ga", "Ga", "Sb", "Sb", "Sb", "Sb", "Sb", "Ga", "Ga", "Ga", "Ga", "Ga", "As", "As", "As", "As", "As", "Ga", "Ga", "Ga", "Ga", "Ga", "Sb", "Sb", "Sb", "Sb", "Sb", "Ga", "Ga", "Ga", "Ga", "Ga", "As", "As", "As", "As", "As", "Ga", "Ga", "Ga", "Ga", "Ga", "Sb", "Sb", "Sb", "Sb", "Sb", "Ga", "Ga", "Ga", "Ga", "Ga", "Ga", "Ga", "As", "As", "As", "As", "W", "W", "W", "W", "W", "W", "W", "W", "W", "W", "W", "W", "W", "W", "W", "W", "W", "W", "W", "W", "W", "W", "W", "W", "W", "W", "W", "W", "W", "W", "W", "W", "W", "W", "W", "W", "W", "W", "W", "W", "W", "W", "W", "W", "W", "W", "W", "W"], "cartesian_positions_angstrom": [[0.296, 3.888, -15.403], [-5.273, 6.664, -15.403], [-2.481, 5.28, -15.392], [-2.134, 2.495, -15.379], [-2.835, 8.053, -15.384], [-7.701, 5.272, -15.38], [-3.178, 10.846, -15.382], [-4.926, 3.889, -15.374], [-5.628, 9.449, -15.376], [2.388, 8.062, -15.374], [-0.396, 9.454, -15.369], [-0.048, 6.67, -15.351], [-1.798, 10.12, -13.235], [-4.588, 11.484, -13.234], [-6.676, 7.388, -13.237], [-1.099, 4.56, -13.217], [-3.872, 5.974, -13.223], [1.017, 8.782, -13.208], [-4.231, 8.753, -13.179], [-3.537, 3.212, -13.153], [-0.701, 1.807, -13.149], [-6.303, 4.61, -13.131], [-1.42, 7.376, -13.115], [1.332, 5.977, -13.106], [-2.585, 8.752, -11.024], [0.35, 3.998, -11.036], [-5.231, 6.87, -10.954], [-8.102, 4.406, -10.912], [-2.346, 1.994, -10.909], [-5.192, 10.133, -10.913], [-2.292, 5.567, -10.91], [-5.316, 3.131, -10.9], [0.345, 7.522, -10.795], [-4.323, 8.68, -8.889], [0.076, 3.469, -8.607], [0.008, 9.041, -8.402], [-4.222, 3.25, -8.346], [0.054, 0.964, -8.308], [-6.263, 4.174, -7.223], [2.094, 4.171, -7.303], [2.122, 8.395, -7.268], [-2.052, 4.113, -7.384], [-2.193, 8.373, -7.396], [-2.13, 10.404, -5.908], [-6.214, 6.284, -5.891], [2.093, 6.269, -5.932], [-2.086, 2.117, -5.885], [-2.109, 6.247, -5.989], [-4.176, 2.088, -4.326], [-4.176, 6.264, -4.326], [-4.176, 10.439, -4.326], [0.0, 2.088, -4.326], [0.0, 6.264, -4.326], [-4.176, 4.176, -2.748], [-4.176, 8.351, -2.748], [0.0, 0.0, -2.748], [0.0, 4.176, -2.748], [0.0, 8.351, -2.748], [-6.264, 4.176, -1.374], [2.088, 4.176, -1.374], [2.088, 8.351, -1.374], [-2.088, 4.176, -1.374], [-2.088, 8.351, -1.374], [-2.088, 10.439, 0.0], [-6.264, 6.264, 0.0], [2.088, 6.264, 0.0], [-2.088, 2.088, 0.0], [-2.088, 6.264, 0.0], [-4.176, 2.088, 1.579], [-4.176, 6.264, 1.579], [-4.176, 10.439, 1.579], [0.0, 2.088, 1.579], [0.0, 6.264, 1.579], [-4.176, 4.176, 3.158], [-4.176, 8.351, 3.158], [0.0, 0.0, 3.158], [0.0, 4.176, 3.158], [0.0, 8.351, 3.158], [-6.264, 4.176, 4.531], [2.088, 4.176, 4.531], [2.088, 8.351, 4.531], [-2.088, 4.176, 4.531], [-2.088, 8.351, 4.531], [-2.07, 10.426, 5.883], [-6.336, 6.285, 5.896], [2.107, 6.294, 5.943], [-2.07, 2.058, 5.958], [-2.075, 6.267, 5.924], [-4.285, 5.825, 7.39], [0.0, 9.8, 7.444], [-0.008, 6.847, 7.492], [-4.051, 10.711, 7.522], [0.002, 2.068, 7.6], [-4.197, 8.261, 8.368], [-0.087, 3.52, 9.874], [-5.136, 5.738, 9.977], [-7.708, 5.093, 10.01], [-0.081, 10.421, 10.024], [-2.919, 10.905, 10.064], [-0.147, 6.307, 10.115], [-6.004, 8.683, 10.12], [-2.776, 4.36, 10.157], [2.356, 8.014, 10.234], [-2.542, 7.98, 10.294], [-1.68, 10.032, 12.156], [-3.697, 5.918, 12.145], [-0.984, 4.537, 12.154], [1.524, 5.966, 12.153], [-6.186, 4.495, 12.173], [-4.159, 8.738, 12.16], [-6.563, 7.229, 12.174], [-0.668, 1.751, 12.177], [-4.432, 11.521, 12.196], [1.061, 8.732, 12.257], [-3.421, 3.082, 12.302], [-1.277, 7.295, 12.315], [-7.596, 5.207, 14.363], [0.421, 3.826, 14.37], [-5.157, 6.608, 14.37], [-5.513, 9.392, 14.381], [-4.824, 3.829, 14.4], [-2.369, 5.21, 14.405], [-3.07, 10.769, 14.4], [-2.74, 7.995, 14.411], [2.496, 8.0, 14.412], [-2.016, 2.434, 14.423], [0.077, 6.593, 14.437], [-0.309, 9.39, 14.456], [1.457, 5.902, 16.624], [-0.63, 1.733, 16.62], [1.105, 8.693, 16.637], [-1.336, 7.292, 16.638], [-0.982, 4.513, 16.625], [-3.417, 3.128, 16.632], [-1.686, 10.084, 16.624], [-4.123, 8.687, 16.625], [-3.771, 5.906, 16.618], [-6.206, 4.52, 16.617], [-4.461, 11.475, 16.623], [-6.553, 7.294, 16.609], [0.059, 6.598, 18.858], [-2.028, 2.43, 18.851], [-0.292, 9.383, 18.862], [-2.727, 7.992, 18.853], [-2.375, 5.213, 18.86], [-4.814, 3.817, 18.847], [-3.076, 10.775, 18.856], [-5.512, 9.382, 18.849], [-5.162, 6.604, 18.854], [-7.597, 5.211, 18.845], [2.495, 7.99, 18.858], [0.408, 3.822, 18.858]]}, "structure_relaxed_in_r2scan": {"lattice_angstrom": [[4.176, 8.351, 0.0], [-8.351, 4.176, 0.0], [-1.031, -2.155, 36.381]], "species": ["W", "W", "W", "W", "W", "W", "W", "W", "W", "W", "W", "W", "W", "W", "W", "W", "W", "W", "W", "W", "W", "W", "W", "W", "Ga", "Ga", "Sb", "Sb", "Sb", "Ga", "Sb", "Sb", "Sb", "Ga", "Ga", "Ga", "Ga", "Ga", "As", "As", "As", "As", "As", "Ga", "Ga", "Ga", "Ga", "Ga", "Sb", "Sb", "Sb", "Sb", "Sb", "Ga", "Ga", "Ga", "Ga", "Ga", "As", "As", "As", "As", "As", "Ga", "Ga", "Ga", "Ga", "Ga", "Sb", "Sb", "Sb", "Sb", "Sb", "Ga", "Ga", "Ga", "Ga", "Ga", "As", "As", "As", "As", "As", "Ga", "Ga", "Ga", "Ga", "Ga", "Sb", "Sb", "Sb", "Sb", "Sb", "Ga", "Ga", "Ga", "Ga", "Ga", "Ga", "Ga", "As", "As", "As", "As", "W", "W", "W", "W", "W", "W", "W", "W", "W", "W", "W", "W", "W", "W", "W", "W", "W", "W", "W", "W", "W", "W", "W", "W", "W", "W", "W", "W", "W", "W", "W", "W", "W", "W", "W", "W", "W", "W", "W", "W", "W", "W", "W", "W", "W", "W", "W", "W"], "cartesian_positions_angstrom": [[0.336, 3.863, -15.379], [-5.237, 6.64, -15.382], [-2.443, 5.252, -15.374], [-2.09, 2.479, -15.364], [-2.791, 8.03, -15.367], [-7.652, 5.259, -15.372], [-3.139, 10.819, -15.373], [-4.881, 3.882, -15.366], [-5.586, 9.427, -15.362], [2.426, 8.038, -15.375], [-0.355, 9.432, -15.369], [-0.003, 6.648, -15.342], [-1.759, 10.107, -13.224], [-4.552, 11.46, -13.229], [-6.623, 7.377, -13.198], [-1.06, 4.552, -13.183], [-3.826, 5.971, -13.187], [1.051, 8.747, -13.201], [-4.202, 8.739, -13.188], [-3.509, 3.166, -13.162], [-0.68, 1.754, -13.18], [-6.278, 4.558, -13.153], [-1.379, 7.352, -13.152], [1.37, 5.963, -13.103], [-2.562, 8.741, -11.051], [0.38, 3.989, -11.022], [-5.144, 6.942, -10.931], [-8.038, 4.493, -10.949], [-2.256, 2.063, -10.933], [-5.111, 10.175, -10.929], [-2.236, 5.593, -10.903], [-5.205, 3.206, -10.936], [0.397, 7.47, -10.812], [-4.329, 8.864, -8.838], [0.086, 3.49, -8.608], [0.005, 9.036, -8.393], [-4.227, 3.252, -8.338], [0.06, 0.974, -8.298], [-6.259, 4.171, -7.22], [2.101, 4.18, -7.284], [2.135, 8.384, -7.268], [-2.059, 4.116, -7.38], [-2.206, 8.377, -7.382], [-2.127, 10.413, -5.897], [-6.212, 6.286, -5.892], [2.088, 6.266, -5.923], [-2.083, 2.113, -5.883], [-2.118, 6.24, -5.987], [-4.176, 2.088, -4.326], [-4.176, 6.264, -4.326], [-4.176, 10.439, -4.326], [0.0, 2.088, -4.326], [0.0, 6.264, -4.326], [-4.176, 4.176, -2.748], [-4.176, 8.351, -2.748], [0.0, 0.0, -2.748], [0.0, 4.176, -2.748], [0.0, 8.351, -2.748], [-6.264, 4.176, -1.374], [2.088, 4.176, -1.374], [2.088, 8.351, -1.374], [-2.088, 4.176, -1.374], [-2.088, 8.351, -1.374], [-2.088, 10.439, 0.0], [-6.264, 6.264, 0.0], [2.088, 6.264, 0.0], [-2.088, 2.088, 0.0], [-2.088, 6.264, 0.0], [-4.176, 2.088, 1.579], [-4.176, 6.264, 1.579], [-4.176, 10.439, 1.579], [0.0, 2.088, 1.579], [0.0, 6.264, 1.579], [-4.176, 4.176, 3.158], [-4.176, 8.351, 3.158], [0.0, 0.0, 3.158], [0.0, 4.176, 3.158], [0.0, 8.351, 3.158], [-6.264, 4.176, 4.531], [2.088, 4.176, 4.531], [2.088, 8.351, 4.531], [-2.088, 4.176, 4.531], [-2.088, 8.351, 4.531], [-2.065, 10.417, 5.88], [-6.338, 6.292, 5.879], [2.117, 6.301, 5.943], [-2.064, 2.047, 5.973], [-2.09, 6.26, 5.934], [-4.309, 5.922, 7.43], [-0.003, 9.76, 7.453], [-0.006, 6.852, 7.494], [-4.046, 10.772, 7.495], [0.023, 2.155, 7.604], [-4.223, 8.351, 8.363], [-0.084, 3.484, 9.957], [-5.2, 5.707, 9.992], [-7.74, 5.102, 9.991], [-0.034, 10.195, 10.057], [-3.01, 10.893, 10.071], [-0.147, 6.377, 10.116], [-6.028, 8.722, 10.077], [-2.791, 4.384, 10.131], [2.383, 8.158, 10.132], [-2.516, 8.123, 10.21], [-1.727, 10.06, 12.156], [-3.783, 5.86, 12.137], [-1.05, 4.506, 12.141], [1.444, 5.898, 12.142], [-6.26, 4.476, 12.151], [-4.216, 8.677, 12.101], [-6.608, 7.243, 12.147], [-0.706, 1.738, 12.136], [-4.519, 11.484, 12.138], [1.043, 8.699, 12.169], [-3.491, 3.067, 12.238], [-1.365, 7.302, 12.243], [-7.66, 5.188, 14.328], [0.364, 3.796, 14.333], [-5.213, 6.583, 14.328], [-5.56, 9.372, 14.336], [-4.875, 3.806, 14.358], [-2.425, 5.192, 14.354], [-3.127, 10.75, 14.344], [-2.79, 7.974, 14.36], [2.439, 7.98, 14.352], [-2.08, 2.415, 14.369], [0.023, 6.579, 14.374], [-0.357, 9.364, 14.376], [1.403, 5.884, 16.567], [-0.688, 1.71, 16.56], [1.051, 8.672, 16.581], [-1.387, 7.275, 16.577], [-1.034, 4.496, 16.576], [-3.474, 3.104, 16.574], [-1.738, 10.061, 16.567], [-4.174, 8.663, 16.568], [-3.82, 5.884, 16.568], [-6.262, 4.497, 16.563], [-4.514, 11.458, 16.568], [-6.606, 7.275, 16.558], [0.007, 6.583, 18.8], [-2.08, 2.408, 18.797], [-0.345, 9.363, 18.798], [-2.78, 7.973, 18.792], [-2.43, 5.188, 18.798], [-4.866, 3.8, 18.79], [-3.13, 10.754, 18.793], [-5.564, 9.362, 18.79], [-5.217, 6.581, 18.799], [-7.652, 5.195, 18.788], [2.444, 7.971, 18.792], [0.353, 3.8, 18.794]]}}, {"contact_face": "(110)", "contact_strains_percent": [2.1, -3.8], "area_angstrom2": 104.6, "formula": "As29Ga48Sb25W90", "electron_barrier_eV": 0.05, "hole_barrier_eV": 0.36, "interface_energy_J_per_m2": 1.87, "rough_electron_barriers_at_the_semiconductors_upper_and_lower_faces_from_the_field_in_its_middle_eV": [0.23, -0.12], "depth_of_the_deepest_atom_whose_bonding_differs_from_the_bulks_angstrom": 4.3, "k_mesh": [4, 2, 1], "largest_force_eV_per_angstrom": 0.039, "relaxation_settled": true, "thickest_mixed_layer_angstrom": 0.0, "contact_atoms": 90, "contact_atoms_over_3.6_angstrom_from_the_semiconductors": 60, "structure_from_the_learned_potential": {"lattice_angstrom": [[-8.351, 0.0, 0.0], [-4.176, -12.527, 0.0], [2.718, 4.415, 38.551]], "species": ["W", "W", "W", "W", "W", "W", "W", "W", "W", "W", "W", "W", "W", "W", "W", "W", "W", "W", "W", "W", "W", "W", "W", "W", "W", "W", "W", "W", "W", "W", "As", "As", "As", "As", "Ga", "As", "Ga", "Ga", "Ga", "Ga", "Sb", "Sb", "Sb", "Sb", "Sb", "Sb", "Sb", "Ga", "Ga", "Ga", "Ga", "Ga", "Ga", "As", "As", "As", "As", "As", "As", "Ga", "Ga", "Ga", "Ga", "Ga", "Ga", "Sb", "Sb", "Sb", "Sb", "Sb", "Sb", "Ga", "Ga", "Ga", "Ga", "Ga", "Ga", "As", "As", "As", "As", "As", "As", "Ga", "Ga", "Ga", "Ga", "Ga", "Ga", "Sb", "Sb", "Sb", "Sb", "Sb", "Sb", "Ga", "Ga", "Ga", "Ga", "Ga", "Ga", "As", "As", "As", "As", "As", "As", "Ga", "Ga", "Ga", "Ga", "Ga", "Ga", "Sb", "Sb", "Sb", "Sb", "Sb", "Sb", "Ga", "Ga", "Ga", "Ga", "Ga", "Ga", "Ga", "As", "As", "As", "As", "As", "As", "W", "W", "W", "W", "W", "W", "W", "W", "W", "W", "W", "W", "W", "W", "W", "W", "W", "W", "W", "W", "W", "W", "W", "W", "W", "W", "W", "W", "W", "W", "W", "W", "W", "W", "W", "W", "W", "W", "W", "W", "W", "W", "W", "W", "W", "W", "W", "W", "W", "W", "W", "W", "W", "W", "W", "W", "W", "W", "W", "W"], "cartesian_positions_angstrom": [[-4.172, -8.609, -17.249], [-8.066, -5.287, -17.24], [-10.318, -6.947, -17.245], [-6.426, -10.3, -17.227], [-7.23, -7.782, -17.236], [-9.467, -9.449, -17.23], [-8.932, -2.756, -17.22], [-8.656, -11.97, -17.21], [-11.715, -11.137, -17.216], [-6.707, -1.107, -17.208], [-5.857, -3.614, -17.206], [-2.797, -4.446, -17.199], [-5.015, -6.097, -17.2], [-1.424, -0.276, -17.186], [-3.634, -1.946, -17.178], [-9.569, -4.862, -15.048], [-4.898, -10.685, -15.035], [-5.673, -8.209, -15.027], [-7.933, -9.865, -15.019], [-7.431, -3.23, -15.009], [-5.222, -1.523, -14.975], [-11.022, -9.042, -15.002], [-10.182, -11.499, -14.983], [-8.795, -7.356, -14.994], [-6.574, -5.728, -14.943], [-3.46, -6.512, -14.944], [-2.115, -2.396, -14.929], [-7.121, -12.374, -14.902], [-8.224, -0.696, -14.877], [-4.373, -4.01, -14.872], [-7.312, -8.117, -13.054], [-10.449, -7.618, -12.95], [-6.218, -4.042, -12.909], [-5.486, -12.098, -12.89], [-3.68, -1.726, -12.878], [-6.359, -0.492, -12.835], [-3.474, -10.367, -12.844], [-4.988, -6.552, -12.828], [-8.54, -11.18, -12.802], [-8.683, -2.379, -12.789], [-2.56, -4.514, -12.699], [-7.95, -6.228, -10.405], [-3.529, -2.022, -10.198], [-11.724, -10.418, -10.184], [-8.841, -10.4, -10.178], [-5.058, -6.275, -10.182], [-8.983, -2.152, -10.142], [-4.232, -4.167, -8.738], [-8.302, -0.005, -8.733], [-4.186, -8.322, -8.718], [-8.326, -8.192, -8.692], [-8.321, -12.481, -8.649], [-8.376, -4.302, -8.667], [-10.437, -8.27, -7.32], [-2.134, -4.245, -7.315], [-6.258, -8.421, -7.297], [-6.285, -4.099, -7.298], [-10.42, -12.595, -7.29], [-6.216, -12.448, -7.301], [-10.441, -10.422, -5.942], [-10.45, -6.259, -5.874], [-6.26, -10.429, -5.868], [-6.256, -6.262, -5.938], [-6.263, -2.09, -5.867], [-2.089, -2.09, -5.942], [-8.351, -10.439, -4.326], [-8.351, -6.264, -4.326], [-4.176, -10.439, -4.326], [-4.176, -6.264, -4.326], [-4.176, -2.088, -4.326], [-8.351, -2.088, -4.326], [-8.351, -8.351, -2.748], [-8.351, -4.176, -2.748], [-4.176, -8.351, -2.748], [-4.176, -4.176, -2.748], [-8.351, -12.527, -2.748], [0.0, 0.0, -2.748], [-10.439, -8.351, -1.374], [-2.088, -4.176, -1.374], [-6.264, -8.351, -1.374], [-6.264, -4.176, -1.374], [-10.439, -12.527, -1.374], [-6.264, -12.527, -1.374], [-10.439, -10.439, 0.0], [-10.439, -6.264, 0.0], [-6.264, -10.439, 0.0], [-6.264, -6.264, 0.0], [-6.264, -2.088, 0.0], [-2.088, -2.088, 0.0], [-8.351, -10.439, 1.579], [-8.351, -6.264, 1.579], [-4.176, -10.439, 1.579], [-4.176, -6.264, 1.579], [-4.176, -2.088, 1.579], [-8.351, -2.088, 1.579], [-8.351, -8.351, 3.158], [-8.351, -4.176, 3.158], [-4.176, -8.351, 3.158], [-4.176, -4.176, 3.158], [-8.351, -12.527, 3.158], [0.0, 0.0, 3.158], [-10.439, -8.351, 4.531], [-2.088, -4.176, 4.531], [-6.264, -8.351, 4.531], [-6.264, -4.176, 4.531], [-10.439, -12.527, 4.531], [-6.264, -12.527, 4.531], [-10.306, -10.447, 5.882], [-10.428, -6.266, 5.95], [-6.34, -10.438, 5.91], [-6.286, -6.258, 5.911], [-6.422, -2.055, 5.936], [-2.03, -2.069, 5.911], [-8.329, -10.959, 7.495], [-8.426, -2.56, 7.56], [-4.091, -10.289, 7.41], [-4.214, -1.794, 7.437], [-4.223, -6.559, 7.548], [-8.335, -6.153, 7.598], [-8.141, -8.616, 8.439], [-8.379, -0.159, 8.448], [-4.432, -4.134, 8.484], [-3.597, -9.924, 10.069], [-4.005, -1.172, 10.127], [-8.317, -5.303, 10.209], [-4.493, -7.056, 10.225], [-6.284, -3.676, 10.257], [-6.392, -8.854, 10.298], [-6.703, -0.102, 10.362], [-5.87, -12.354, 10.376], [-2.86, -3.97, 10.427], [-9.644, -8.582, 10.444], [-5.146, -10.095, 12.24], [-10.388, -10.835, 12.24], [-7.556, -2.54, 12.266], [-2.275, -1.739, 12.258], [-4.552, -3.342, 12.294], [-2.938, -8.337, 12.347], [-8.989, -6.732, 12.361], [-8.111, -9.244, 12.348], [-0.059, -0.068, 12.342], [-3.686, -5.843, 12.365], [-5.333, -0.831, 12.359], [-7.362, -11.748, 12.365], [-6.743, -5.08, 12.391], [-9.738, -4.232, 12.384], [-5.945, -7.503, 12.429], [-3.557, -10.474, 14.535], [-0.772, -2.114, 14.542], [-6.07, -2.941, 14.557], [-5.794, -12.141, 14.555], [-9.7, -8.808, 14.574], [-8.863, -11.297, 14.566], [-2.162, -6.294, 14.582], [-2.987, -3.779, 14.576], [-3.821, -1.295, 14.565], [-6.893, -0.439, 14.571], [-6.608, -9.646, 14.589], [-5.209, -5.442, 14.591], [-7.469, -7.146, 14.602], [-4.404, -7.975, 14.597], [-8.269, -4.622, 14.607], [-2.87, -8.387, 16.831], [-5.093, -10.058, 16.826], [-7.317, -11.724, 16.823], [-1.465, -4.203, 16.826], [-3.696, -5.875, 16.832], [-5.926, -7.549, 16.84], [-8.158, -9.224, 16.833], [-10.383, -10.887, 16.818], [-0.079, -0.027, 16.817], [-2.299, -1.695, 16.815], [-4.526, -3.364, 16.823], [-6.756, -5.039, 16.83], [-8.992, -6.718, 16.836], [-5.364, -0.862, 16.816], [-7.59, -2.528, 16.817], [-4.4, -7.971, 19.096], [-6.625, -9.639, 19.094], [-8.851, -11.303, 19.083], [-2.996, -3.784, 19.078], [-5.229, -5.459, 19.082], [-7.459, -7.133, 19.09], [-9.691, -8.802, 19.089], [-3.565, -10.471, 19.096], [-5.784, -12.137, 19.09], [-3.831, -1.277, 19.083], [-6.06, -2.949, 19.07], [-8.29, -4.625, 19.079], [-2.171, -6.299, 19.083], [-6.899, -0.443, 19.078], [-0.771, -2.11, 19.077]]}, "structure_relaxed_in_r2scan": {"lattice_angstrom": [[-8.351, 0.0, 0.0], [-4.176, -12.527, 0.0], [2.716, 4.452, 38.509]], "species": ["W", "W", "W", "W", "W", "W", "W", "W", "W", "W", "W", "W", "W", "W", "W", "W", "W", "W", "W", "W", "W", "W", "W", "W", "W", "W", "W", "W", "W", "W", "As", "As", "As", "As", "Ga", "As", "Ga", "Ga", "Ga", "Ga", "Sb", "Sb", "Sb", "Sb", "Sb", "Sb", "Sb", "Ga", "Ga", "Ga", "Ga", "Ga", "Ga", "As", "As", "As", "As", "As", "As", "Ga", "Ga", "Ga", "Ga", "Ga", "Ga", "Sb", "Sb", "Sb", "Sb", "Sb", "Sb", "Ga", "Ga", "Ga", "Ga", "Ga", "Ga", "As", "As", "As", "As", "As", "As", "Ga", "Ga", "Ga", "Ga", "Ga", "Ga", "Sb", "Sb", "Sb", "Sb", "Sb", "Sb", "Ga", "Ga", "Ga", "Ga", "Ga", "Ga", "As", "As", "As", "As", "As", "As", "Ga", "Ga", "Ga", "Ga", "Ga", "Ga", "Sb", "Sb", "Sb", "Sb", "Sb", "Sb", "Ga", "Ga", "Ga", "Ga", "Ga", "Ga", "Ga", "As", "As", "As", "As", "As", "As", "W", "W", "W", "W", "W", "W", "W", "W", "W", "W", "W", "W", "W", "W", "W", "W", "W", "W", "W", "W", "W", "W", "W", "W", "W", "W", "W", "W", "W", "W", "W", "W", "W", "W", "W", "W", "W", "W", "W", "W", "W", "W", "W", "W", "W", "W", "W", "W", "W", "W", "W", "W", "W", "W", "W", "W", "W", "W", "W", "W"], "cartesian_positions_angstrom": [[-4.149, -8.596, -17.214], [-8.048, -5.277, -17.2], [-10.283, -6.929, -17.21], [-6.397, -10.284, -17.201], [-7.206, -7.778, -17.201], [-9.443, -9.43, -17.203], [-8.911, -2.752, -17.185], [-8.644, -11.965, -17.184], [-11.695, -11.127, -17.189], [-6.691, -1.1, -17.176], [-5.837, -3.594, -17.172], [-2.773, -4.437, -17.179], [-5.0, -6.086, -17.176], [-1.408, -0.262, -17.162], [-3.615, -1.939, -17.162], [-9.556, -4.851, -14.984], [-4.876, -10.675, -14.991], [-5.673, -8.196, -14.99], [-7.909, -9.867, -14.984], [-7.408, -3.223, -14.958], [-5.174, -1.495, -14.942], [-10.997, -9.032, -14.981], [-10.162, -11.494, -14.96], [-8.778, -7.35, -14.939], [-6.584, -5.71, -14.928], [-3.443, -6.511, -14.942], [-2.105, -2.389, -14.919], [-7.092, -12.358, -14.895], [-8.18, -0.673, -14.866], [-4.361, -4.001, -14.867], [-7.279, -8.193, -12.994], [-10.389, -7.552, -12.926], [-6.153, -4.023, -12.882], [-5.481, -12.094, -12.887], [-3.626, -1.725, -12.858], [-6.367, -0.541, -12.849], [-3.49, -10.2, -12.823], [-5.011, -6.491, -12.853], [-8.65, -11.011, -12.791], [-8.76, -2.357, -12.813], [-2.596, -4.519, -12.684], [-7.906, -6.22, -10.381], [-3.518, -2.029, -10.204], [-11.747, -10.429, -10.193], [-8.878, -10.423, -10.172], [-5.02, -6.299, -10.206], [-8.988, -2.178, -10.162], [-4.229, -4.183, -8.744], [-8.311, -0.026, -8.729], [-4.177, -8.337, -8.693], [-8.332, -8.194, -8.698], [-8.321, -12.503, -8.632], [-8.384, -4.313, -8.63], [-10.432, -8.283, -7.303], [-2.144, -4.248, -7.294], [-6.262, -8.428, -7.288], [-6.28, -4.106, -7.284], [-10.428, -12.602, -7.278], [-6.218, -12.461, -7.283], [-10.442, -10.432, -5.944], [-10.447, -6.267, -5.87], [-6.258, -10.438, -5.866], [-6.256, -6.266, -5.944], [-6.261, -2.097, -5.863], [-2.091, -2.098, -5.944], [-8.351, -10.439, -4.326], [-8.351, -6.264, -4.326], [-4.176, -10.439, -4.326], [-4.176, -6.264, -4.326], [-4.176, -2.088, -4.326], [-8.351, -2.088, -4.326], [-8.351, -8.351, -2.748], [-8.351, -4.176, -2.748], [-4.176, -8.351, -2.748], [-4.176, -4.176, -2.748], [-8.351, -12.527, -2.748], [0.0, 0.0, -2.748], [-10.439, -8.351, -1.374], [-2.088, -4.176, -1.374], [-6.264, -8.351, -1.374], [-6.264, -4.176, -1.374], [-10.439, -12.527, -1.374], [-6.264, -12.527, -1.374], [-10.439, -10.439, 0.0], [-10.439, -6.264, 0.0], [-6.264, -10.439, 0.0], [-6.264, -6.264, 0.0], [-6.264, -2.088, 0.0], [-2.088, -2.088, 0.0], [-8.351, -10.439, 1.579], [-8.351, -6.264, 1.579], [-4.176, -10.439, 1.579], [-4.176, -6.264, 1.579], [-4.176, -2.088, 1.579], [-8.351, -2.088, 1.579], [-8.351, -8.351, 3.158], [-8.351, -4.176, 3.158], [-4.176, -8.351, 3.158], [-4.176, -4.176, 3.158], [-8.351, -12.527, 3.158], [0.0, 0.0, 3.158], [-10.439, -8.351, 4.531], [-2.088, -4.176, 4.531], [-6.264, -8.351, 4.531], [-6.264, -4.176, 4.531], [-10.439, -12.527, 4.531], [-6.264, -12.527, 4.531], [-10.311, -10.447, 5.892], [-10.442, -6.27, 5.956], [-6.32, -10.438, 5.936], [-6.275, -6.268, 5.9], [-6.42, -2.057, 5.937], [-2.033, -2.069, 5.912], [-8.332, -11.0, 7.489], [-8.429, -2.622, 7.533], [-4.07, -10.355, 7.49], [-4.214, -1.846, 7.458], [-4.226, -6.617, 7.544], [-8.318, -6.179, 7.575], [-8.117, -8.647, 8.405], [-8.397, -0.245, 8.479], [-4.49, -4.198, 8.482], [-3.583, -9.938, 10.129], [-4.016, -1.386, 10.147], [-8.189, -5.448, 10.178], [-4.41, -7.134, 10.203], [-6.337, -3.608, 10.229], [-6.415, -8.939, 10.315], [-6.647, -0.046, 10.297], [-5.994, -12.469, 10.282], [-2.848, -4.069, 10.371], [-9.583, -8.519, 10.409], [-5.104, -10.004, 12.286], [-10.331, -10.789, 12.25], [-7.555, -2.485, 12.267], [-2.254, -1.688, 12.27], [-4.541, -3.295, 12.259], [-2.895, -8.284, 12.298], [-8.972, -6.672, 12.328], [-8.092, -9.194, 12.335], [-0.057, -0.005, 12.251], [-3.691, -5.8, 12.318], [-5.332, -0.755, 12.343], [-7.321, -11.708, 12.322], [-6.728, -5.001, 12.386], [-9.743, -4.166, 12.358], [-5.913, -7.448, 12.388], [-3.536, -10.424, 14.514], [-0.751, -2.054, 14.529], [-6.039, -2.88, 14.542], [-5.776, -12.088, 14.531], [-9.685, -8.749, 14.556], [-8.846, -11.244, 14.554], [-2.153, -6.248, 14.563], [-2.965, -3.739, 14.549], [-3.799, -1.247, 14.54], [-6.886, -0.392, 14.542], [-6.604, -9.599, 14.57], [-5.2, -5.38, 14.567], [-7.45, -7.096, 14.577], [-4.396, -7.916, 14.566], [-8.247, -4.57, 14.577], [-2.852, -8.34, 16.812], [-5.072, -10.008, 16.806], [-7.296, -11.68, 16.801], [-1.448, -4.15, 16.805], [-3.677, -5.827, 16.811], [-5.906, -7.498, 16.812], [-8.138, -9.172, 16.817], [-10.361, -10.839, 16.795], [-0.054, 0.022, 16.798], [-2.277, -1.646, 16.795], [-4.509, -3.314, 16.806], [-6.738, -4.99, 16.811], [-8.972, -6.665, 16.812], [-5.341, -0.808, 16.803], [-7.572, -2.481, 16.804], [-4.383, -7.922, 19.075], [-6.605, -9.587, 19.068], [-8.834, -11.256, 19.069], [-2.979, -3.734, 19.061], [-5.211, -5.41, 19.067], [-7.44, -7.082, 19.075], [-9.672, -8.754, 19.073], [-3.546, -10.42, 19.082], [-5.769, -12.086, 19.076], [-3.815, -1.227, 19.068], [-6.046, -2.898, 19.056], [-8.274, -4.574, 19.064], [-2.153, -6.248, 19.064], [-6.879, -0.388, 19.061], [-0.754, -2.06, 19.061]]}}, {"contact_face": "(100)", "contact_strains_percent": [4.2, 4.2], "area_angstrom2": 87.2, "formula": "As23Ga41Sb20W72", "electron_barrier_eV": 0.3, "hole_barrier_eV": 0.11, "interface_energy_J_per_m2": 1.73, "rough_electron_barriers_at_the_semiconductors_upper_and_lower_faces_from_the_field_in_its_middle_eV": [0.16, 0.44], "depth_of_the_deepest_atom_whose_bonding_differs_from_the_bulks_angstrom": 4.2, "k_mesh": [4, 4, 1], "largest_force_eV_per_angstrom": 0.097, "relaxation_settled": true, "thickest_mixed_layer_angstrom": 0.0, "contact_atoms": 72, "contact_atoms_over_3.6_angstrom_from_the_semiconductors": 40, "structure_from_the_learned_potential": {"lattice_angstrom": [[4.176, 8.351, 0.0], [-8.351, 4.176, 0.0], [-0.062, -4.925, 38.31]], "species": ["W", "W", "W", "W", "W", "W", "W", "W", "W", "W", "W", "W", "W", "W", "W", "W", "W", "W", "W", "W", "W", "W", "W", "W", "As", "As", "As", "As", "Ga", "Ga", "Ga", "Ga", "Ga", "Sb", "Sb", "Sb", "Sb", "Sb", "Ga", "Ga", "Ga", "Ga", "Ga", "As", "As", "As", "As", "As", "Ga", "Ga", "Ga", "Ga", "Ga", "Sb", "Sb", "Sb", "Sb", "Sb", "Ga", "Ga", "Ga", "Ga", "Ga", "As", "As", "As", "As", "As", "Ga", "Ga", "Ga", "Ga", "Ga", "Sb", "Sb", "Sb", "Sb", "Sb", "Ga", "Ga", "Ga", "Ga", "Ga", "As", "As", "As", "As", "As", "Ga", "Ga", "Ga", "Ga", "Ga", "Sb", "Sb", "Sb", "Sb", "Sb", "Ga", "Ga", "Ga", "Ga", "Ga", "Ga", "As", "As", "As", "As", "W", "W", "W", "W", "W", "W", "W", "W", "W", "W", "W", "W", "W", "W", "W", "W", "W", "W", "W", "W", "W", "W", "W", "W", "W", "W", "W", "W", "W", "W", "W", "W", "W", "W", "W", "W", "W", "W", "W", "W", "W", "W", "W", "W", "W", "W", "W", "W"], "cartesian_positions_angstrom": [[-4.572, 6.786, -17.361], [-1.434, 7.831, -17.358], [-0.398, 4.701, -17.359], [0.647, 1.569, -17.361], [-3.526, 3.653, -17.357], [1.686, 8.877, -17.357], [2.731, 5.742, -17.356], [-2.477, 10.964, -17.354], [3.793, 7.844, -15.844], [-3.534, 8.867, -15.84], [-5.617, 4.719, -15.831], [1.692, 3.64, -15.828], [-2.492, 5.752, -15.792], [-1.43, 2.608, -15.793], [0.65, 6.784, -15.773], [-0.394, 9.927, -15.753], [-3.536, 3.69, -14.339], [-0.385, 4.675, -14.335], [-4.573, 6.805, -14.326], [-1.463, 7.852, -14.333], [2.754, 5.737, -14.336], [0.647, 1.557, -14.318], [1.727, 8.849, -14.326], [-2.509, 10.972, -14.325], [3.745, 7.81, -13.086], [-5.588, 4.592, -13.09], [-3.48, 8.892, -13.088], [1.664, 3.773, -13.081], [-1.528, 2.649, -12.901], [-2.396, 5.728, -12.892], [0.511, 6.845, -12.858], [-0.194, 9.874, -12.799], [-6.201, 6.255, -11.211], [-0.298, 2.08, -10.275], [-4.502, 10.437, -10.221], [-3.76, 6.274, -10.268], [-0.913, 10.353, -10.219], [0.868, 6.343, -10.172], [-4.164, 4.092, -8.827], [0.055, 8.426, -8.73], [0.078, 4.183, -8.734], [-4.113, 8.364, -8.612], [4.095, 8.323, -8.599], [-6.254, 4.195, -7.345], [2.115, 4.121, -7.269], [2.051, 8.426, -7.217], [-2.069, 4.186, -7.374], [-2.028, 8.322, -7.273], [-2.08, 10.448, -5.938], [-6.267, 6.227, -5.903], [2.081, 6.264, -5.919], [-2.08, 2.158, -5.903], [-2.095, 6.241, -5.925], [-4.176, 2.088, -4.326], [-4.176, 6.264, -4.326], [-4.176, 10.439, -4.326], [0.0, 2.088, -4.326], [0.0, 6.264, -4.326], [-4.176, 4.176, -2.748], [-4.176, 8.351, -2.748], [0.0, 0.0, -2.748], [0.0, 4.176, -2.748], [0.0, 8.351, -2.748], [-6.264, 4.176, -1.374], [2.088, 4.176, -1.374], [2.088, 8.351, -1.374], [-2.088, 4.176, -1.374], [-2.088, 8.351, -1.374], [-2.088, 10.439, 0.0], [-6.264, 6.264, 0.0], [2.088, 6.264, 0.0], [-2.088, 2.088, 0.0], [-2.088, 6.264, 0.0], [-4.176, 2.088, 1.579], [-4.176, 6.264, 1.579], [-4.176, 10.439, 1.579], [0.0, 2.088, 1.579], [0.0, 6.264, 1.579], [-4.176, 4.176, 3.158], [-4.176, 8.351, 3.158], [0.0, 0.0, 3.158], [0.0, 4.176, 3.158], [0.0, 8.351, 3.158], [-6.264, 4.176, 4.531], [2.088, 4.176, 4.531], [2.088, 8.351, 4.531], [-2.088, 4.176, 4.531], [-2.088, 8.351, 4.531], [-2.014, 10.442, 5.864], [-6.226, 6.282, 5.962], [2.029, 6.23, 5.866], [-2.132, 2.093, 5.959], [-2.057, 6.293, 5.982], [-4.171, 9.963, 7.283], [-4.194, 7.018, 7.56], [-4.197, 2.497, 7.541], [0.052, 1.846, 7.556], [0.01, 5.979, 7.604], [0.044, 8.433, 8.554], [-4.301, 12.09, 8.929], [-3.574, 4.031, 10.379], [0.616, 2.082, 10.309], [-4.671, 6.936, 10.34], [-0.496, 4.9, 10.381], [-1.586, 8.088, 10.52], [1.642, 9.209, 10.5], [-2.434, 11.262, 10.514], [2.658, 5.961, 10.544], [3.715, 8.144, 11.644], [-3.578, 9.182, 11.754], [0.61, 7.082, 11.766], [-1.539, 2.878, 11.79], [-2.512, 6.058, 11.808], [-5.7, 4.967, 11.794], [1.653, 3.966, 11.804], [-0.461, 10.197, 11.831], [0.576, 1.855, 13.237], [-4.624, 7.085, 13.254], [-0.452, 4.996, 13.264], [-3.594, 3.946, 13.262], [-1.484, 8.119, 13.286], [-2.56, 11.258, 13.278], [1.634, 9.159, 13.283], [2.672, 6.052, 13.284], [3.716, 8.125, 14.788], [-3.592, 9.168, 14.802], [0.59, 7.078, 14.814], [-1.499, 2.903, 14.817], [-2.548, 6.031, 14.824], [1.63, 3.948, 14.82], [-5.683, 4.997, 14.818], [-0.461, 10.214, 14.82], [-4.637, 7.081, 16.332], [-3.59, 3.948, 16.337], [-0.457, 4.991, 16.341], [0.585, 1.861, 16.333], [-2.549, 11.258, 16.341], [-1.504, 8.124, 16.343], [1.632, 9.168, 16.346], [2.674, 6.036, 16.347], [1.628, 3.948, 17.885], [-5.68, 4.994, 17.883], [-2.546, 6.037, 17.884], [-1.501, 2.904, 17.884], [3.717, 8.126, 17.88], [-3.591, 9.169, 17.879], [-0.459, 10.212, 17.882], [0.586, 7.08, 17.886], [-0.457, 4.992, 19.444], [0.584, 1.864, 19.439], [-4.636, 7.081, 19.417], [-3.588, 3.951, 19.418], [1.632, 9.169, 19.435], [2.671, 6.039, 19.434], [-2.548, 11.26, 19.421], [-1.501, 8.123, 19.421]]}, "structure_relaxed_in_r2scan": {"lattice_angstrom": [[4.176, 8.351, 0.0], [-8.351, 4.176, 0.0], [-0.063, -4.947, 38.225]], "species": ["W", "W", "W", "W", "W", "W", "W", "W", "W", "W", "W", "W", "W", "W", "W", "W", "W", "W", "W", "W", "W", "W", "W", "W", "As", "As", "As", "As", "Ga", "Ga", "Ga", "Ga", "Ga", "Sb", "Sb", "Sb", "Sb", "Sb", "Ga", "Ga", "Ga", "Ga", "Ga", "As", "As", "As", "As", "As", "Ga", "Ga", "Ga", "Ga", "Ga", "Sb", "Sb", "Sb", "Sb", "Sb", "Ga", "Ga", "Ga", "Ga", "Ga", "As", "As", "As", "As", "As", "Ga", "Ga", "Ga", "Ga", "Ga", "Sb", "Sb", "Sb", "Sb", "Sb", "Ga", "Ga", "Ga", "Ga", "Ga", "As", "As", "As", "As", "As", "Ga", "Ga", "Ga", "Ga", "Ga", "Sb", "Sb", "Sb", "Sb", "Sb", "Ga", "Ga", "Ga", "Ga", "Ga", "Ga", "As", "As", "As", "As", "W", "W", "W", "W", "W", "W", "W", "W", "W", "W", "W", "W", "W", "W", "W", "W", "W", "W", "W", "W", "W", "W", "W", "W", "W", "W", "W", "W", "W", "W", "W", "W", "W", "W", "W", "W", "W", "W", "W", "W", "W", "W", "W", "W", "W", "W", "W", "W"], "cartesian_positions_angstrom": [[-4.571, 6.784, -17.317], [-1.43, 7.828, -17.321], [-0.398, 4.706, -17.317], [0.647, 1.568, -17.317], [-3.524, 3.644, -17.319], [1.68, 8.873, -17.322], [2.727, 5.742, -17.314], [-2.469, 10.964, -17.307], [3.792, 7.842, -15.78], [-3.536, 8.866, -15.775], [-5.612, 4.714, -15.766], [1.686, 3.639, -15.762], [-2.493, 5.744, -15.745], [-1.436, 2.607, -15.745], [0.645, 6.783, -15.74], [-0.384, 9.924, -15.729], [-3.544, 3.694, -14.308], [-0.4, 4.659, -14.311], [-4.626, 6.838, -14.258], [-1.474, 7.852, -14.327], [2.776, 5.736, -14.285], [0.708, 1.54, -14.262], [1.744, 8.827, -14.308], [-2.548, 10.971, -14.266], [3.744, 7.818, -12.954], [-5.567, 4.547, -12.978], [-3.462, 8.883, -12.962], [1.627, 3.807, -12.977], [-1.548, 2.629, -12.814], [-2.4, 5.74, -12.815], [0.45, 6.861, -12.778], [-0.16, 9.829, -12.739], [-6.199, 6.248, -11.196], [-0.32, 2.068, -10.306], [-4.536, 10.435, -10.204], [-3.727, 6.294, -10.31], [-0.927, 10.363, -10.251], [0.861, 6.346, -10.181], [-4.166, 4.097, -8.846], [0.038, 8.431, -8.725], [0.064, 4.185, -8.748], [-4.11, 8.381, -8.6], [4.081, 8.317, -8.587], [-6.253, 4.201, -7.349], [2.103, 4.11, -7.275], [2.038, 8.431, -7.206], [-2.078, 4.189, -7.374], [-2.028, 8.318, -7.255], [-2.081, 10.451, -5.936], [-6.267, 6.225, -5.901], [2.081, 6.262, -5.923], [-2.079, 2.165, -5.896], [-2.096, 6.235, -5.916], [-4.176, 2.088, -4.326], [-4.176, 6.264, -4.326], [-4.176, 10.439, -4.326], [0.0, 2.088, -4.326], [0.0, 6.264, -4.326], [-4.176, 4.176, -2.748], [-4.176, 8.351, -2.748], [0.0, 0.0, -2.748], [0.0, 4.176, -2.748], [0.0, 8.351, -2.748], [-6.264, 4.176, -1.374], [2.088, 4.176, -1.374], [2.088, 8.351, -1.374], [-2.088, 4.176, -1.374], [-2.088, 8.351, -1.374], [-2.088, 10.439, 0.0], [-6.264, 6.264, 0.0], [2.088, 6.264, 0.0], [-2.088, 2.088, 0.0], [-2.088, 6.264, 0.0], [-4.176, 2.088, 1.579], [-4.176, 6.264, 1.579], [-4.176, 10.439, 1.579], [0.0, 2.088, 1.579], [0.0, 6.264, 1.579], [-4.176, 4.176, 3.158], [-4.176, 8.351, 3.158], [0.0, 0.0, 3.158], [0.0, 4.176, 3.158], [0.0, 8.351, 3.158], [-6.264, 4.176, 4.531], [2.088, 4.176, 4.531], [2.088, 8.351, 4.531], [-2.088, 4.176, 4.531], [-2.088, 8.351, 4.531], [-2.029, 10.449, 5.875], [-6.231, 6.29, 5.968], [2.05, 6.228, 5.867], [-2.163, 2.105, 5.972], [-2.058, 6.296, 6.004], [-4.169, 9.982, 7.317], [-4.203, 7.058, 7.583], [-4.211, 2.544, 7.6], [0.032, 1.919, 7.558], [0.026, 5.954, 7.63], [0.037, 8.44, 8.533], [-4.346, 12.153, 8.905], [-3.595, 3.984, 10.307], [0.664, 2.058, 10.273], [-4.735, 6.89, 10.266], [-0.474, 4.863, 10.298], [-1.612, 8.039, 10.42], [1.686, 9.191, 10.389], [-2.413, 11.24, 10.392], [2.64, 5.927, 10.413], [3.728, 8.09, 11.578], [-3.585, 9.187, 11.684], [0.637, 7.098, 11.702], [-1.554, 2.854, 11.744], [-2.508, 6.016, 11.749], [-5.685, 4.922, 11.771], [1.654, 3.956, 11.804], [-0.459, 10.139, 11.778], [0.579, 1.833, 13.188], [-4.621, 7.049, 13.201], [-0.466, 4.961, 13.21], [-3.586, 3.917, 13.22], [-1.49, 8.084, 13.214], [-2.56, 11.226, 13.207], [1.638, 9.136, 13.216], [2.677, 6.03, 13.212], [3.72, 8.102, 14.742], [-3.587, 9.138, 14.754], [0.59, 7.051, 14.761], [-1.49, 2.876, 14.772], [-2.555, 6.012, 14.776], [1.633, 3.919, 14.779], [-5.679, 4.969, 14.774], [-0.457, 10.186, 14.774], [-4.634, 7.058, 16.289], [-3.588, 3.922, 16.294], [-0.456, 4.968, 16.292], [0.587, 1.833, 16.286], [-2.547, 11.23, 16.285], [-1.501, 8.099, 16.289], [1.632, 9.142, 16.289], [2.676, 6.012, 16.284], [1.632, 3.925, 17.838], [-5.677, 4.967, 17.84], [-2.544, 6.014, 17.844], [-1.504, 2.878, 17.838], [3.719, 8.095, 17.835], [-3.588, 9.142, 17.835], [-0.463, 10.189, 17.84], [0.587, 7.058, 17.836], [-0.459, 4.97, 19.396], [0.584, 1.836, 19.389], [-4.633, 7.057, 19.389], [-3.59, 3.93, 19.395], [1.631, 9.146, 19.39], [2.671, 6.012, 19.388], [-2.546, 11.235, 19.388], [-1.503, 8.099, 19.388]]}}], "notes_on_the_results": {"notes": ["in cell 3 the two interfaces together are rich in the semiconductor's anions, as the search could choose among a face's endings and add atoms; a real contact with fewer to draw on could have another barrier", "at electron barriers under 0.19 eV the Fermi level is inside r²SCAN's own conduction band, whose electrons may hold the barrier up", "at hole barriers under −0.03 eV the Fermi level is inside r²SCAN's own valence band, whose holes may hold the barrier up", "the search could add or remove atoms at the chemical potentials given, as if from a reservoir, and the interface energy includes what that gained; had the two crystals been their only source, with pure elements left over or the alloy's proportions shifted, the same cells would give 1.87 J/m², or less if those elements reacted in turn", "along (001) this ordered alloy is a stack of pure planes, and the search tried only three of each face's four endings, so which parent compound's layer meets the contact, and a surplus of up to a plane, may come from that limit or from only a slight preference"]}, "run_times": ["structure search with the learned potential PET-MAD, 12 runs (95 to 193 atoms): 357 to 943 s each on 16 vCPUs (AMD EPYC, Intel Xeon).", "r²SCAN relaxation in our DFT code, 3 runs (151 to 156 atoms): 375 to 689 s each on 16 vCPUs (AMD EPYC, Intel Xeon).", "r²SCAN single point in our DFT code (151 atoms): 675 s on 60 vCPUs (AMD EPYC).", "r²SCAN single point in our DFT code, 3 runs (152 to 192 atoms): 257 to 315 s each on 60 vCPUs (AMD EPYC, Intel Xeon).", "r²SCAN relaxation in our DFT code (192 atoms): 1,158 s on 60 vCPUs (Intel Xeon)."]}